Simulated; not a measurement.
{"material": "amorphous B₅₀Y₂₈Mg₂₂ oxide", "family": "silicate glasses and oxynitrides", "design": {"base": "B", "second": "Mg", "second_percent": 22, "third": "Y", "third_percent": 28, "fourth": null, "fourth_percent": 0, "nitrogen": 0}, "nominal_atomic_percent": {"B": 20.92, "Mg": 9.21, "O": 58.16, "Y": 11.72}, "method": "One cell of this glass, which learned potentials quenched from the melt and DFT then relaxed. One cell's values scatter about the glass's. Springs kept the hot anions from pairing. So fast a quench leaves more disorder than a real glass has, and the composition may really crystallise or unmix. VASP then calculated the cells in r²SCAN+rVV10 at one k-point, without spin. A cell counts as relaxed if no force is over 0.15 eV/Å. A learned potential proposes how the ions follow a strain or a field, and directions in which it slides are pinned. That can leave one cell's modulus a fifth too high. The moduli are Voigt's averages, an upper bound. Neighbours are counted within 1.32 times the cation's usual distance to its three nearest anions, and their means are over the cations. The mean bond length averages each kind of bond's median. The formation energy is from the elements' crystals and molecules, whose runs had their own cutoff and k-meshes, with no correction. The electrons' responses are plain r²SCAN's. The spectrum is of independent electrons on a finer mesh, with the empty bands raised by HSE06's shift. Tauc's line is fitted where α is 30,000 to 200,000 per cm, and no gap is given where it ends well below the cells' lowest transitions. The index is at 633 nm, from ε∞ in a finite field, with that spectrum's dispersion.", "check_against_measurements": {"summary": "Against measurements on dense films and bulk glasses of oxides and oxynitrides, this method's mean error, and its root-mean-square error in a change, were: density 1% low and 5% (45 cases); Young's modulus 18% low and 21% (29 cases); index 1% high and 3% (34 cases); dielectric constant κ 3% low and 37% (76 cases); Tauc gap 13% low and 23% (31 cases, and 1 with no value). Over amorphous materials of all sorts, they were 1% high and 2% for 50 bond lengths, and 1% high and 13% for 53 coordination numbers. No formation energy or thermal conductivity was compared.", "properties": {"density": {"bar": "met", "least_change_taken_as_resolved": "12%"}, "Young's modulus": {"bar": "missed, with an error in a change of 21% (23% among films), against a bar of 11% and 64% for predicting no change", "least_change_taken_as_resolved": "26%"}, "refractive index": {"bar": "missed, with an error in a change of 4.1% among films, against a bar of 3.5% and 19% for predicting no change", "least_change_taken_as_resolved": "7%"}, "dielectric constant κ": {"bar": "missed, with an error in a change of 37% (45% among films), against a bar of 15% and 90% for predicting no change", "least_change_taken_as_resolved": "57%"}, "Tauc gap": {"bar": "missed, with an error in a change of 23%, against a bar of 9% and 39% for predicting no change", "least_change_taken_as_resolved": "26%"}, "mean bond length": {"bar": "missed, with an error in a change of 2.7% among films, against a bar of 2% and 22% for predicting no change", "least_change_taken_as_resolved": "4%"}, "mean coordination number": {"bar": "missed, with an error in a change of 13% (15% among films), against a bar of 10% and 69% for predicting no change", "least_change_taken_as_resolved": "17%"}}}, "atoms_in_the_cell": {"B": 21, "Mg": 9, "O": 57, "Y": 11}, "density_g_per_cm3": 3.506, "youngs_modulus_gpa": 86.644, "mean_coordination": 4.634, "mean_bond_length_angstrom": 1.939, "formation_energy_ev_per_atom": -3.067, "static_dielectric_constant": 9.832, "refractive_index": 1.715, "tauc_gap_ev": 6.809, "bulk_modulus_gpa": 74.866, "shear_modulus_gpa": 33.143, "electronic_dielectric_constant": 2.893, "hse06_gap_between_levels_at_gamma_ev": 6.409, "failures": [], "structure_from_the_learned_potential": {"cubic_cell_side_angstrom": 10.363, "positions_angstrom": {"B": [[0.896, 1.162, 2.366], [8.664, 7.894, 8.29], [7.235, 2.548, 4.779], [7.001, 6.038, 8.623], [4.303, 7.321, 1.781], [6.866, 0.4, 5.757], [1.552, 5.833, 2.628], [0.465, 0.509, 8.284], [9.744, 5.796, 5.42], [5.68, 0.533, 9.396], [3.042, 7.152, 7.369], [5.061, 3.437, 5.636], [3.674, 3.288, 10.049], [6.397, 6.093, 2.423], [9.197, 3.865, 8.676], [9.484, 2.585, 1.625], [0.612, 7.861, 3.732], [1.811, 6.784, 0.316], [9.068, 9.016, 2.785], [5.053, 0.738, 2.138], [3.559, 9.875, 5.803]], "Mg": [[8.801, 4.603, 3.44], [2.68, 9.588, 3.524], [4.598, 5.941, 9.564], [5.239, 8.345, 6.561], [0.461, 8.529, 6.483], [7.08, 5.614, 6.067], [7.289, 7.983, 4.474], [8.018, 10.269, 8.306], [7.5, 0.57, 2.773]], "O": [[4.308, 4.015, 4.695], [0.014, 6.538, 6.348], [8.74, 8.285, 9.604], [6.342, 5.144, 7.815], [3.197, 2.991, 0.95], [3.726, 8.659, 5.173], [2.548, 5.877, 9.977], [6.649, 1.499, 9.549], [8.67, 9.541, 1.575], [0.049, 4.37, 9.076], [4.354, 0.798, 9.44], [1.142, 1.942, 3.451], [6.545, 9.472, 5.689], [4.985, 6.105, 2.233], [1.307, 6.639, 3.722], [1.212, 10.242, 2.191], [10.256, 4.58, 5.041], [2.968, 6.085, 6.507], [4.771, 2.761, 6.748], [5.972, 10.143, 1.795], [2.308, 4.748, 2.771], [2.716, 3.274, 9.046], [9.681, 0.615, 9.013], [5.811, 6.844, 5.305], [8.465, 9.493, 3.88], [8.521, 6.156, 4.826], [3.437, 7.812, 2.665], [3.783, 0.518, 2.524], [9.782, 3.885, 1.852], [3.999, 9.954, 7.12], [0.584, 0.615, 6.93], [9.04, 8.761, 7.331], [4.572, 7.756, 0.521], [6.534, 3.579, 5.438], [1.701, 8.1, 0.082], [1.036, 6.185, 1.367], [7.412, 1.041, 6.824], [4.263, 7.335, 8.056], [8.271, 2.037, 1.724], [6.994, 7.308, 2.55], [8.443, 2.789, 4.308], [3.037, 0.603, 5.201], [10.002, 7.998, 2.766], [8.003, 6.712, 7.908], [5.491, 2.074, 2.25], [7.035, 4.898, 2.465], [6.666, 1.269, 4.625], [9.016, 3.468, 7.36], [1.622, 0.218, 9.023], [4.914, 3.883, 9.878], [8.128, 3.787, 9.538], [2.034, 8.008, 7.642], [6.571, 6.366, 9.851], [0.23, 1.761, 1.23], [6.166, 9.606, 9.107], [0.977, 8.795, 4.599], [1.753, 3.058, 6.366]], "Y": [[6.779, 2.949, 7.896], [1.255, 4.885, 7.23], [2.947, 1.612, 7.465], [6.87, 8.422, 0.569], [3.413, 9.113, 9.248], [3.833, 6.394, 4.443], [6.678, 3.333, 0.848], [0.118, 9.654, 0.297], [0.012, 2.3, 5.486], [3.361, 2.654, 3.154], [1.286, 4.017, 0.505]]}}, "structure_relaxed_by_dft": {"cubic_cell_side_angstrom": 10.342, "positions_angstrom": {"B": [[0.876, 1.13, 2.38], [8.671, 7.862, 8.271], [7.194, 2.531, 4.761], [6.973, 6.025, 8.633], [4.269, 7.312, 1.776], [6.858, 0.391, 5.766], [1.558, 5.785, 2.582], [0.456, 0.59, 8.301], [9.779, 5.704, 5.407], [5.666, 0.574, 9.4], [3.112, 7.189, 7.353], [5.041, 3.463, 5.611], [3.655, 3.253, 10.037], [6.371, 6.086, 2.444], [9.133, 3.873, 8.628], [9.418, 2.539, 1.596], [0.621, 7.8, 3.703], [1.775, 6.747, 0.222], [9.058, 8.977, 2.781], [5.028, 0.734, 2.131], [3.581, 9.897, 5.772]], "Mg": [[8.751, 4.598, 3.407], [2.676, 9.549, 3.518], [4.605, 5.941, 9.534], [5.255, 8.339, 6.533], [0.491, 8.279, 6.459], [7.091, 5.612, 6.095], [7.325, 7.937, 4.498], [8.011, 10.233, 8.282], [7.482, 0.549, 2.791]], "O": [[4.3, 4.033, 4.651], [0.115, 6.302, 6.421], [8.715, 8.282, 9.58], [6.267, 5.163, 7.822], [3.156, 2.914, 0.935], [3.748, 8.675, 5.147], [2.466, 5.841, 9.787], [6.633, 1.539, 9.558], [8.644, 9.509, 1.575], [0.03, 4.263, 9.072], [4.336, 0.849, 9.429], [1.123, 1.928, 3.451], [6.598, 9.425, 5.717], [4.962, 6.104, 2.232], [1.333, 6.591, 3.672], [1.176, 10.18, 2.216], [10.203, 4.567, 4.787], [3.07, 6.113, 6.505], [4.723, 2.804, 6.73], [5.955, 10.12, 1.796], [2.28, 4.674, 2.708], [2.702, 3.274, 9.01], [9.637, 0.628, 9.02], [5.817, 6.826, 5.296], [8.469, 9.464, 3.885], [8.543, 6.195, 4.897], [3.403, 7.802, 2.658], [3.749, 0.498, 2.492], [9.683, 3.853, 1.796], [4.014, 9.984, 7.092], [0.606, 0.86, 6.979], [9.113, 8.705, 7.31], [4.525, 7.725, 0.502], [6.515, 3.578, 5.43], [1.684, 8.071, 0.037], [1.062, 6.135, 1.306], [7.386, 1.049, 6.836], [4.313, 7.392, 8.063], [8.218, 1.967, 1.679], [6.977, 7.302, 2.565], [8.394, 2.744, 4.256], [3.047, 0.645, 5.159], [9.982, 7.945, 2.746], [7.966, 6.702, 7.898], [5.459, 2.075, 2.258], [6.998, 4.885, 2.491], [6.612, 1.246, 4.637], [8.911, 3.54, 7.294], [1.612, 0.229, 9.024], [4.877, 3.894, 9.889], [8.06, 3.822, 9.494], [2.07, 8.007, 7.619], [6.57, 6.345, 9.878], [0.216, 1.729, 1.231], [6.152, 9.619, 9.114], [0.974, 8.705, 4.612], [1.788, 3.215, 6.344]], "Y": [[6.718, 2.953, 7.877], [1.52, 4.899, 7.527], [2.892, 1.637, 7.405], [6.851, 8.406, 0.575], [3.409, 9.148, 9.236], [3.838, 6.371, 4.437], [6.66, 3.337, 0.854], [0.108, 9.624, 0.29], [0.018, 2.447, 5.474], [3.337, 2.623, 3.171], [1.242, 3.929, 0.537]]}}, "run_times": ["melt and quench on the learned potential PET-MAD-S 1.6 (with VASP's single points, to correct its pressure), 6 runs (98 atoms): 6,324 to 6,522 s each on 4 vCPUs (AMD EPYC).", "r²SCAN+rVV10 relaxation in VASP, 6 runs (98 atoms): 225 to 914 s each on 16 vCPUs (AMD EPYC, Intel Xeon).", "r²SCAN response to a field in VASP, 4 runs (98 atoms): 684 to 1,360 s each on 16 vCPUs (AMD EPYC, Intel Xeon).", "r²SCAN+rVV10 force constants in VASP, 4 runs (98 atoms): 530 to 697 s each on 16 vCPUs (AMD EPYC).", "r²SCAN+rVV10 elastic constants in VASP, 5 runs (98 atoms): 709 to 1,049 s each on 16 vCPUs (AMD EPYC, Intel Xeon).", "HSE06 levels in VASP, 4 runs (98 atoms): 83 to 221 s each on 16 vCPUs (AMD EPYC).", "r²SCAN optical spectrum in VASP, 4 runs (98 atoms): 381 to 600 s each on 16 vCPUs (AMD EPYC, Intel Xeon).", "r²SCAN+rVV10 elastic constants in VASP, with no result: 666 s on 16 vCPUs (Intel Xeon)."]}